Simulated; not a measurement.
{"formula": "Cs2RbYF6", "space_group": "Fm-3m", "property": "spin–orbit splittings at the band edges", "method": {"name": "r²SCAN with spin–orbit coupling", "program": "dft", "known_error": "In our tests on 11 semiconductors with no atom heavier than tellurium, r²SCAN's split-off energies were typically 5% under the measured ones (in Carrier and Wei, arXiv:cond-mat/0403409), while its gaps are usually too narrow, and its spin splittings have had only one test against measurement (Sakano et al., arXiv:1205.3005)."}, "notes": ["The bands, and so the gap, were made self-consistent with spin–orbit coupling, with no atom moved.", "The crystal has an inversion, which with time reversal keeps every level twofold, so no band's spins are split.", "The remaining notes are on the crystal's structure and ground state.", "A real form can lie above another if it is made at high pressure or temperature. DFT can also misrank two forms, as r²SCAN puts rutile above anatase, and hcp Co above bcc.", "The gap of a halide in r²SCAN is typically 25 to 35% too narrow, by our tests."], "caution": "The crystal's structure or ground state is in some doubt; see the notes after the results.", "values": {"r²SCAN_gap_without_the_coupling_eV": 7.22, "r²SCAN_gap_with_the_coupling_eV": 7.18, "valence_top_at": "X", "conduction_bottom_at": "Γ", "valence_spin_splitting_meV": 0, "valence_spin_splitting_coefficient_α_eV_Å": 0, "conduction_spin_splitting_meV": 0, "conduction_spin_splitting_coefficient_α_eV_Å": 0}, "structure": {"cell": {"a": 9.652}, "sites": [["Cs", "8c", 0.25, 0.25, 0.25], ["Rb", "4a", 0, 0, 0], ["Y", "4b", 0.5, 0.5, 0.5], ["F", "24e", 0.2758, 0, 0]], "relaxed_in": "r²SCAN", "starting_structure": "a measured one from the Crystallography Open Database"}, "ground_state": {"method": "r²SCAN", "program": "dft", "energy_above_hull_meV_per_atom": 11, "magnetic_order": "none"}, "notes_on_the_results": {"notes": ["Without the coupling, neither edge is a threefold level that lies clear of the other bands, so no split-off energy is given.", "The remaining notes are on the crystal's structure and ground state.", "The crystal lies 11 meV per atom above another structure of this formula, one from Alexandria in space group P-1."]}, "run_times": {"this_property": ["r²SCAN+SOC single point with band energies (10 atoms, 4×4×4 k-mesh, with a search for the band edges over many further k-points): 5 s on 16 vCPUs (Intel Xeon)."]}}